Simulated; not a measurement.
{"formula": "C10H6Cl6N2Zn", "space_group": "P-4b2", "property": "lattice thermal conductivity", "of": {"temperature_K": 300}, "method": {"name": "the phonons' Boltzmann equation with three-phonon, four-phonon and isotope scattering, and wave-like tunnelling between branches, on forces from r²SCAN+rVV10", "program": "The DFT code, phono3py 4.13 and FourPhonon 1.3, with our own scripts for the force constants", "known_error": "Our test against measurement left out runs that failed such a check."}, "notes": ["An element's sites are numbered in the order in which the structure lists them.", "Wavevectors q are in the reciprocal axes of the conventional cell.", "The remaining notes are on the crystal's structure and ground state.", "The gap in r²SCAN+rVV10 is typically 20 to 30% too narrow, by our tests."], "caution": "Some of these results are doubtful; see the notes after them.", "values": {"conductivity_W_per_m_K": null}, "structure": {"cell": {"a": 13.631, "c": 3.608}, "sites": [["Zn", "2c", 0, 0.5, 0], ["C", "4g", 0.2429, 0.7429, 0], ["C", "8i", 0.0908, 0.2957, 0.1033], ["C", "8i", 0.1618, 0.2228, 0.1107], ["N", "4g", 0.3873, 0.8873, 0], ["H", "4g", 0.1868, 0.6868, 0], ["H", "8i", 0.0159, 0.2812, 0.1857], ["Cl", "4h", 0.0876, 0.5876, 0.5], ["Cl", "8i", 0.1067, 0.8694, 0.7393]], "relaxed_in": "r²SCAN+rVV10", "starting_structure": "a measured one from the Crystallography Open Database"}, "ground_state": {"method": "r²SCAN+rVV10", "program": "dft", "energy_above_hull_meV_per_atom": 228, "magnetic_order": "none"}, "notes_on_the_results": {"notes": ["The conductivity isn't settled, since much of the heat would pass by tunnelling between modes, which this method overestimates in a crystal of weakly bound layers, chains or molecules.", "The solution itself came to 1.02 W/(m K), as a mean over directions. That and the figures below may be far off, and count as no values. The force constants were fitted to the forces in 36 randomly displaced supercells, with Born charges found by perturbation theory with r²SCAN.", "By direction, the solution came to 0.79 W/(m K) in the plane of a and b, and 1.49 along c. The lowest isn't settled, since much of it is tunnelling between modes, which this method overestimates across weakly bound layers or chains.", "The heat capacity is 1.57 MJ/(m³ K). In displacements as large as classical thermal motion's, the cubic forces are 12% of the harmonic ones. The strongest bonds set that figure, which says little of a loosely held atom. Over all the modes, most of which carry little heat, the phonons' widths are on average 5.0% of their frequencies, and would be 2.2% without four-phonon scattering. Four-phonon collisions make 29% of the scattering of those that carry the heat.", "Half of the heat is carried by phonons below 45 cm⁻¹, and nine tenths below 105, in a spectrum that reaches 3204 and whose widest gap runs from 1597 to 3198. Half is carried by free paths of over 5.8 nm, in modes that hold 2.1% of the heat capacity. Half is carried by phonons that are faster than 1.6 km/s, and half by those that live longer than 3.5 ps. These medians follow whichever modes still carry the heat, so more scattering can raise them.", "By frequency, in steps of 20 cm⁻¹ from zero, the shares of the heat are 7, 24, 32, 16, 9, 4, 2, 1 and 3%, with 3% above 180. By branch, counted from the lowest at each wavevector, the first 6 carry 14, 9, 6, 12, 10 and 5%, and the other 144 together 44%.", "These are the 8 modes with the largest shares of the heat on this mesh of 81 wavevectors, each with its number of equivalent wavevectors, its frequency, speed and lifetime, and their joint share: branch 5 at q = (1/3, 0, 1/9), ×8, 45 cm⁻¹, 3.3 km/s, 4.0 ps, 7.4%; branch 4 at q = (0, 0, 1/9), ×2, 41 cm⁻¹, 3.8 km/s, 6.5 ps, 5.3%; branch 1 at q = (1/3, 0, 1/9), ×8, 25 cm⁻¹, 1.9 km/s, 8.1 ps, 5.1%; branch 2 at q = (1/3, 0, 1/9), ×8, 27 cm⁻¹, 2.2 km/s, 5.4 ps, 4.4%; branch 6 at q = (1/3, 1/3, 1/9), ×8, 45 cm⁻¹, 2.7 km/s, 4.0 ps, 3.3%; branch 1 at q = (1/3, 0, 0), ×4, 12 cm⁻¹, 1.3 km/s, 18 ps, 2.8%; branch 4 at q = (1/3, 0, 0), ×4, 28 cm⁻¹, 2.9 km/s, 3.6 ps, 2.6%; branch 3 at q = (1/3, 0, 0), ×4, 21 cm⁻¹, 1.5 km/s, 10 ps, 2.1%. The modes nearest Γ also stand for the longer waves that the mesh misses, so their shares, and those of the lowest frequencies, depend on the mesh. The four-phonon rates are sampled at random, so the lifetime and share of a mode that is scattered mostly that way can be far off.", "It would be 35% higher without four-phonon scattering, 1% higher with one isotope of each element, and 3% lower by relaxation times, which treat every collision as resisting the flow. Tunnelling between modes gives 41% of it, or 0.42 W/(m K), which is left out of the shares of the heat above. Our own correction for the longest sound waves, which phono3py's mesh samples poorly, gives 9% of the conductivity. In grains of 100 nm, whose walls scatter every phonon, it is 0.97 W/(m K), or 95% as much. That includes 0.42 W/(m K) of tunnelling, which was calculated again with the walls' scattering added to the modes' widths. Of the heat in those grains, tunnelling aside, half is carried below 47 cm⁻¹ and nine tenths below 110, and the lowest three branches carry 28%. Tunnelling isn't calculated again for the mean values without four-phonon scattering and with one isotope of each element, but is held at 0.42 W/(m K).", "By the fitted force constants, the lowest optical mode at Γ is 23 cm⁻¹, moving the atoms mostly along c, with 41% of its kinetic energy on Cl (31% on Cl1) and 38% on Zn; and the lowest mode of the waves that double the cell, at X, is 17 cm⁻¹, moving the atoms mostly along c, with 47% of its kinetic energy on Cl (26% on Cl2 and 21% on Cl1), 22% on C and 22% on Zn. Under 40 cm⁻¹ the fit can be off by tens of cm⁻¹, and can hide a weak instability. A mode can be low because its atoms are heavy, so these shares needn't show which atom is held most loosely.", "At 300 K its phonons are strongly damped. Heat then also shifts their frequencies, which is left out, and can change the value by a third or more. The widths and the four-phonon share may be too high, and the conductivity too low, since the crystal has stiff bonds, with phonons up to 3204 cm⁻¹, and where such bonds swing, as in a molecular ion, this method can overstate four-phonon scattering. Hydrogen's zero-point motion is large, and its effect on the force constants is left out. In our test, r²SCAN gave LiH 1.5 times its measured conductivity, and NaH 3 times a pressed pellet's.", "In its harmonic spectrum, by frozen waves, a mode at Γ or on the zone's boundary is too soft, beside the calculation's noise, to be sure of its frequency or that it's real."]}, "run_times": {"this_property": ["Drawing of randomly displaced supercells: 4 s on 4 vCPUs (AMD EPYC).", "r²SCAN+rVV10 single point, 40 runs: from 7 s (200 atoms, 1 k-point) to 49 s (250 atoms, 4 k-points) on 16 vCPUs, summing to 13 min.", "r²SCAN DFPT permittivity and Born charges with their ground state (50 atoms, 16 k-points, further k-points of its own for the field's response): 29 s on 16 vCPUs (Intel Xeon).", "phono3py and FourPhonon, phonon Boltzmann transport with three-phonon scattering and randomly sampled four-phonon processes, after a fit of force constants to given forces (50 atoms, 81 three-phonon q-points): 6.7 min on 16 vCPUs (Intel Xeon).", "Together these used 5.3 vCPU-hours."]}}